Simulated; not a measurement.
{"formula": "ZrGeO4", "space_group": "I4_1/a", "property": "point defect", "of": {"defect": "Sb on Ge's site"}, "method": {"name": "r²SCAN supercell at one k-point, searched from several starting structures in PBEsol, relaxed in VASP, given its energies by single points in our DFT code, corrected for its size, and set against HSE06's band edges", "program": "VASP 6.6.1 for the supercells' structures, with our DFT code for their energies, our DFT code for the band edges and the permittivity, and pydefect 0.10.1 for the correction", "known_error": "Twenty donors' levels were 0.15 eV from measured ones on average, but the seven deeper than 0.1 eV were 0.4 off and the worst 1.4; formation energies were 0.5 eV off for Schottky and Frenkel pairs, nearly all in halides, and a like calculation of neutral oxygen vacancies was 0.8 eV off. All those tests but the oxygen vacancies' had VASP's energies for the supercells, and not our DFT code's. The cells weren't relaxed again in our DFT code, which would usually change the energies only slightly. A capture's relaxation and emission peak are more sensitive to that."}, "notes": ["Charges from +1 to −1 were calculated, in a supercell of 96 atoms whose images lie 9.7 Å apart. There, at one mean-value k-point, away from Γ, VASP relaxed six defect structures with PBEsol, and then, with r²SCAN, the best at each charge that the defect held. A relaxation stops, often at its first step in the second functional, once it is predicted to gain under 4 meV more in the first or 8 meV in the second, and that gain is counted. One that runs out of steps may have up to 50 meV left. The size correction (after Kumagai and Oba) uses a static permittivity of 14.5 to 18.4 by axis.", "The remaining notes are on the crystal's structure and ground state.", "The gap in r²SCAN is typically 20 to 30% too narrow, by our tests."], "caution": "Some of these results are doubtful; see the notes after them.", "values": {"host_band_gap_eV": 5.78, "stable_charges": [1, -1], "further_charges_may_be_stable": true, "transition_levels": [{"charges": "+1/-1", "above_valence_band_eV": 4.16, "below_conduction_band_eV": 1.62}], "formation_energy_with_fermi_level_at_valence_band_top_eV": {"+1": -2.21, "0": 2.04, "-1": 6.12}, "formation_energy_with_fermi_level_in_mid_gap_eV": 0.68, "growth_for_these_energies": {"favours_the_defect": "most", "chemical_potentials_from_elements_at_0_K_eV": {"Sb": -2.3, "Ge": -3.38}, "in_equilibrium_with": ["solid SbO₂ from the Materials Project", "solid ZrO₂ from the Materials Project"]}, "capture_of_a_carrier": {"charge_before": -1, "captures": "hole", "zero_phonon_line_eV": 4.07, "relaxation_energy_eV": 1.04, "mean_phonon_energy_meV": 77, "huang_rhys_factor": null, "classical_barrier_to_nonradiative_capture_eV": null, "emission_peak_if_radiative_eV": 3.04, "emission_width_at_300_K_eV": 0.7}}, "structure": {"origin_choice": 2, "cell": {"a": 4.872, "c": 10.595}, "sites": [["Zr", "4a", 0, 0.25, 0.125], ["Ge", "4b", 0, 0.25, 0.625], ["O", "16f", 0.172, 0.0166, 0.2935]], "relaxed_in": "r²SCAN", "starting_structure": "a measured one from the Crystallography Open Database"}, "ground_state": {"method": "r²SCAN", "program": "our DFT code", "energy_above_hull_meV_per_atom": 0, "magnetic_order": "none"}, "notes_on_the_results": {"notes": ["Aligned by the mean electrostatic potential, HSE06's valence-band top lies 0.79 eV below r²SCAN's, and its conduction-band bottom 0.38 eV above r²SCAN's, whose gap is 4.60 eV with the supercell's settings. Unless it is said below, a deep level stays put while those edges move, so its depth changes by that edge's shift.", "The formation energies and levels are from single points in our DFT code with r²SCAN, at the same k-point, on the structures that VASP relaxed: the perfect cell's and the defect's at charges of +1, 0 and −1. The elements' energies are our DFT code's too, as the chemical potentials are. The structures, the spins, the orbitals that decide which states count and the relaxation that follows a capture are VASP's. So are r²SCAN's own gap and band edges above, and the energy by which the perfect crystal traps a carrier, which therefore compares only roughly with the energies here.", "The level (+1/−1) takes more than one electron at once, but there the charge 0 lies 0.09 eV higher, so near that a negative U isn't shown.", "At a charge of +1, it has 4 O at 1.89 Å, where Ge had 4 O at 1.77 Å. At a charge of −1, it has 4 O at 2.09 Å, where Ge had 4 O at 1.77 Å.", "At a charge of −1 the defect can capture a hole from the valence-band top, which frees 4.07 eV. The atoms then move, by 1.5 amu^½ Å in mass-weighted distance, and give 1.04 eV to phonons, so the emission peaks at 3.04 eV. Of that relaxation, 0.29 eV is the correction for the cell's size, mostly for the ions' polarisation beyond it. The motion and its forces are only those within the cell. By the forces that set off that motion, the phonons' mean energy is 77 meV. That makes the band 0.67 eV wide at half its height in the cold, and 0.70 eV at 300 K. The classical barrier to capture and the Huang–Rhys factor are too sensitive to the small forces that were left on the initial structure to be given. Any error in HSE06's gap passes into these energies. This capture is at the level (0/−1), 4.07 eV above the valence-band top and 1.70 eV below the conduction-band bottom. That isn't among the levels above, since the state at a charge of 0 misses being stable by 0.09 eV where it comes nearest. In that state, with one unpaired electron and 44% of the atoms' spin on one Sb and one O, it has 4 O at 1.98 Å, where Ge had 4 O at 1.77 Å. Stiff modes rule the phonons' mean energy, so a Huang–Rhys factor made from it would be a lower bound. The hole is taken from its band's edge, though by this method it first traps itself in this crystal, by 0.47 eV, which would lower the zero-phonon line by as much. In our tests in GaN, this method's emission peaks were 0.15 to 0.9 eV too low.", "O₂ is taken as no richer than at 1000 K and 1 bar, and all else is at 0 K. With the Fermi level less than 2.21 eV above the valence-band top its energy is below zero, so it would form until it had pushed the Fermi level back.", "Only the nearest neighbours are listed, so longer bonds may be left out. HSE06 often makes so wide a gap too narrow, by a few tenths of an eV or, in the widest, by over 2 eV, so levels may lie further from one edge or both than is given, and one just inside the true gap may be missed. The edges' error also passes into the formation energies of charged states, and of those with a shallow or localised carrier."]}, "run_times": {"this_property": ["Our DFT code, r²SCAN single point, 5 runs: from 4 s (12 atoms, 75 k-points) to 1.8 min (96 atoms, 1 k-point, spin-polarised) on 4 vCPUs (Intel Xeon), summing to 4.4 min.", "Our DFT code, HSE06 single point with band energies (12 atoms, 4×4×4 k-mesh, bands at 4 k-points): 38 s on 16 vCPUs (AMD EPYC).", "Our DFT code, r²SCAN single point with band energies (12 atoms, 147 k-points, bands at 4 k-points): 8 s on 4 vCPUs (AMD EPYC).", "Our DFT code, r²SCAN DFPT Γ-point phonons, permittivity and Born charges with their ground state (12 atoms, 75 k-points, further k-points of its own for the field's response): 14 s on 16 vCPUs (AMD EPYC).", "pydefect, finite-size charge corrections, 7 runs: 2 to 3 s each on 4 vCPUs (AMD EPYC), summing to 15 s.", "Its runs, timed or not, include those on the perfect crystal, and any on an element, but not those behind its hull of competing phases."]}}